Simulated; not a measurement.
{"formula": "SrAg2ZrCl8", "space_group": "P-1", "property": "orbital make-up of the electronic states", "method": {"name": "r²SCAN+rVV10, with Löwdin's projections of the states", "program": "our DFT code", "known_error": "In our tests on 61 crystals, our DFT code and VASP agreed within 0.05 eV on a centre and 1 point on a share nine times in ten, but another choice of orbitals often changes a share by 10 to 60% of itself, and typically moves a centre by 0.1 eV, or by 0.3 for an early metal's d and 0.7 for a metal's p."}, "notes": ["Our DFT code projects the states on free atoms' orbitals, made orthogonal by Löwdin's method, and our own script averages over energy, so counts and shares are approximate.", "A shell's centre is the mean energy of the middle 80% of its filled states, over all its element's atoms, and its marks are the means around their 10% and 90% points. Its count includes its share of the bonds, so a formally empty shell has one too.", "Energies are from the valence-band top, and states are counted down to −12 eV, or −17 for Zr 4d and Cl 3p. A shell may have gaps between its marks, so its centre is a mean and needn't be a level. Weight in a distant band can pull a mark far out, and the centre too.", "The shares of the highest filled and the lowest empty state are means over any states that are degenerate with them. Those within 0.3 eV can differ, since a flatter band nearby can outweigh that state.", "The rest of the states lies in shells that aren't named, such as most elements' outer s, or in no orbital, as between the atoms. Most metals' empty p shells aren't projected on, so their neighbours' counts and shares take in part of that weight.", "The empty d shell of Sr is projected on for the shares, and not for the counts.", "The d shell of Sr is wide enough to take in part of the neighbours' states, so its weight in the filled states can be too high.", "The remaining notes are on the crystal's structure and ground state.", "r²SCAN+rVV10 puts Cu's and Ag's filled d levels too high, so such a compound's gap is typically 1 to 2 eV too narrow, and can close."], "caution": "The crystal's structure or ground state is in some doubt; see the notes after the results.", "values": {"filled_shells": {"Ag 4d": {"electrons_per_atom": 9.9, "centre_eV": -1.73, "lower_mark_eV": -3.4, "upper_mark_eV": -0.5}, "Zr 4d": {"electrons_per_atom": 2.4, "centre_eV": null, "lower_mark_eV": null, "upper_mark_eV": -2.3}, "Cl 3p": {"electrons_per_atom": 5.5, "centre_eV": -2.8, "lower_mark_eV": -4.2, "upper_mark_eV": -1.0}}, "shares_within_0.3_eV_of_the_valence_band_top_percent": {"Cl 3p": 49, "Ag 4d": 47, "Sr 4d": 1, "Zr 4d": 1, "the rest": 3}, "shares_within_0.3_eV_of_the_conduction_band_bottom_percent": {"Zr 4d": 78, "Cl 3p": 15, "Sr 4d": 1, "the rest": 6}, "shares_of_the_highest_filled_state_percent": {"Cl 3p": 51, "Ag 4d": 45, "Zr 4d": 1, "the rest": 2}, "shares_of_the_lowest_empty_state_percent": {"Zr 4d": 76, "Cl 3p": 11, "Sr 4d": 3, "the rest": 9}}, "structure": {"cell": {"a": 6.45, "b": 6.357, "c": 8.311, "alpha": 69.39, "beta": 87.93, "gamma": 78.91}, "sites": [["Ag", "2i", 0.4913, 0.2795, 0.2088], ["Sr", "1a", 0, 0, 0], ["Zr", "1b", 0, 0, 0.5], ["Cl", "2i", 0.063, 0.2823, 0.21], ["Cl", "2i", 0.1326, 0.224, 0.6495], ["Cl", "2i", 0.3567, 0.7806, 0.4997], ["Cl", "2i", 0.4159, 0.74, 0.0827]], "relaxed_in": "r²SCAN+rVV10", "starting_structure": "a calculated one from the Alexandria database"}, "ground_state": {"method": "r²SCAN+rVV10", "program": "our DFT code", "energy_above_hull_meV_per_atom": 54, "magnetic_order": "none"}, "notes_on_the_results": {"notes": ["Part of Zr 4d lies far down, among the s bands, which pull its lower mark down to −13.1 eV, and can pull its centre too, which comes out at −4.58 eV, so neither is given as a value.", "The remaining notes are on the crystal's structure and ground state.", "The crystal's relaxation moved far from the starting structure."]}, "run_times": {"this_property": ["Our DFT code, r²SCAN+rVV10 single point with density of states, 2 runs (12 atoms, 80 k-points, 630-point k-mesh for the density of states): 65 to 79 s each on 16 vCPUs (Intel Xeon).", "Of these, the runs added for the analysis of the shells (methods run: r²SCAN+rVV10) used 21 vCPU-minutes.", "Of these, the runs added for the analysis of the band edges (methods run: r²SCAN+rVV10) used 17 vCPU-minutes.", "A calculation may also rest on runs that weren't added for it."]}}